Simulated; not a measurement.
{"formula": "Ag2In2SiS6", "space_group": "Cc", "property": "lattice thermal conductivity", "of": {"temperature_K": 300}, "method": {"name": "the phonons' Boltzmann equation with three-phonon, four-phonon and isotope scattering, and wave-like tunnelling between branches, on forces from r²SCAN", "program": "The DFT code, phono3py 4.13 and FourPhonon 1.3, with our own scripts for the force constants", "known_error": "In our test of r²SCAN near 300 K on 7 crystals with such strongly damped phonons, it was typically a factor of 1.4 from the measured value, and mostly too low."}, "notes": ["The crystal is taken as perfectly ordered, and any mixing of its elements on one kind of site, as in a solid solution, would usually lower the conductivity, and greatly if their masses differ widely.", "The conductivity is a mean over directions, for the perfect lattice as it is at 0 K, whether or not that survives to this temperature.", "The force constants were fitted to the forces in 142 randomly displaced supercells, with Born charges found by perturbation theory with r²SCAN.", "The strongest bonds set the cubic forces' share, which says little of a loosely held atom.", "The carriers' medians are weighted by the heat that each mode carries, and that of the free path needn't be the product of the other two. These medians follow whichever modes still carry the heat, so more scattering can raise them.", "Branches are counted from the lowest at each wavevector.", "The phonons' mesh has 350 wavevectors, and a listed mode's share of the heat is that of all its equivalent wavevectors together. The modes nearest Γ also stand for the longer waves that the mesh misses, so their shares, and those of the lowest frequencies, depend on the mesh. The four-phonon rates are sampled at random, so the lifetime and share of a mode that is scattered mostly that way can be far off.", "Tunnelling between branches is in the conductivity, and is left out of the shares of the heat and of the medians.", "An element's sites are numbered in the order in which the structure lists them.", "Wavevectors q are in the reciprocal axes of the conventional cell.", "The remaining notes are on the crystal's structure and ground state.", "r²SCAN puts Cu's and Ag's filled d levels too high, so such a compound's gap is typically 0.6 to 1.1 eV too narrow, and can close."], "caution": "Some of these results are doubtful; see the notes after them.", "structure": {"cell": {"a": 12.247, "b": 7.209, "c": 12.225, "beta": 109.39}, "sites": [["Ag", "4a", 0, 0.0871, 0], ["Ag", "4a", 0.1998, 0.2908, 0.6515], ["In", "4a", 0.019, 0.4055, 0.3023], ["In", "4a", 0.3388, 0.0616, 0.0001], ["Si", "4a", 0.2722, 0.2327, 0.2445], ["S", "4a", 0.0087, 0.2633, 0.4838], ["S", "4a", 0.2021, 0.2564, 0.0613], ["S", "4a", 0.2011, 0.003, 0.7994], ["S", "4a", 0.2231, 0.474, 0.3183], ["S", "4a", 0.393, 0.2293, 0.6156], ["S", "4a", 0.4551, 0.2401, 0.2957]], "relaxed_in": "r²SCAN", "starting_structure": "a calculated one from the Materials Project"}, "values": {"conductivity_W_per_m_K": 0.62, "conductivity_by_axis_W_per_m_K": {"a": 0.62, "b": 0.51, "c": 0.74}, "principal_conductivities_W_per_m_K": [0.51, 0.6, 0.74], "isotopically_pure_conductivity_W_per_m_K": 0.62, "conductivity_in_100_nm_grains_W_per_m_K": 0.44, "conductivity_by_axis_within_one_100_nm_grain_W_per_m_K": {"a": 0.46, "b": 0.38, "c": 0.48}, "frequency_below_which_heat_is_carried_in_100_nm_grains_cm-1": {"50%": 22, "90%": 135}, "percent_of_heat_by_the_lowest_three_branches_in_100_nm_grains": 74, "lattice_thermal_diffusivity_mm2_per_s": 0.38, "isochoric_heat_capacity_MJ_per_m3_K": 1.61, "heat_carriers": {"median_free_path_nm": 46, "median_speed_km_per_s": 1.7, "median_lifetime_ps": 22, "percent_of_heat_capacity_that_carries_half_the_heat": 0.15}, "frequency_below_which_heat_is_carried_cm-1": {"50%": 18, "90%": 67}, "percent_of_heat_by_frequency_cm-1": {"0 to 20": 51, "20 to 40": 34, "40 to 60": 4, "60 to 80": 2, "80 to 100": 1, "100 to 120": 1, "120 to 140": 1, "140 to 160": 1, "160 to 180": 0, "over 180": 5}, "percent_of_heat_by_branch": {"1": 33, "2": 36, "3": 15, "4": 1, "5": 0, "6": 1, "7 to 66": 15}, "modes_that_carry_the_most_heat": [{"branch": 2, "at": "q = (0, 0, 1/5)", "equivalent_wavevectors": 2, "frequency_cm-1": 12, "speed_km_per_s": 2.0, "lifetime_ps": 120, "percent_of_heat": 7.7}, {"branch": 1, "at": "q = (0, 0, 1/5)", "equivalent_wavevectors": 2, "frequency_cm-1": 11, "speed_km_per_s": 1.9, "lifetime_ps": 96, "percent_of_heat": 5.3}, {"branch": 3, "at": "q = (0, 1/7, 0)", "equivalent_wavevectors": 2, "frequency_cm-1": 22, "speed_km_per_s": 3.1, "lifetime_ps": 21, "percent_of_heat": 4.2}, {"branch": 3, "at": "q = (0, 0, 1/5)", "equivalent_wavevectors": 2, "frequency_cm-1": 21, "speed_km_per_s": 3.4, "lifetime_ps": 22, "percent_of_heat": 4.2}, {"branch": 1, "at": "q = (1/5, 0, −1/5)", "equivalent_wavevectors": 2, "frequency_cm-1": 13, "speed_km_per_s": 1.9, "lifetime_ps": 68, "percent_of_heat": 4.0}, {"branch": 2, "at": "q = (0, 1/7, 0)", "equivalent_wavevectors": 2, "frequency_cm-1": 14, "speed_km_per_s": 2.0, "lifetime_ps": 47, "percent_of_heat": 3.7}, {"branch": 1, "at": "q = (1/5, 0, 0)", "equivalent_wavevectors": 2, "frequency_cm-1": 10, "speed_km_per_s": 1.6, "lifetime_ps": 86, "percent_of_heat": 3.6}, {"branch": 2, "at": "q = (0, 1/7, 1/5)", "equivalent_wavevectors": 4, "frequency_cm-1": 17, "speed_km_per_s": 1.8, "lifetime_ps": 35, "percent_of_heat": 3.5}], "heat_capacity_weighted_anharmonic_linewidth_percent_of_frequency": 5.1, "cubic_forces_at_classical_thermal_displacements_percent_of_harmonic": 20, "four_phonon_percent_of_heat_carrying_phonons_scattering": 23, "tunnelling_percent_of_conductivity": 22}, "ground_state": {"method": "r²SCAN", "program": "dft", "energy_above_hull_meV_per_atom": 0, "magnetic_order": "none"}, "notes_on_the_results": {"notes": ["The direction of the lowest principal value lies along b.", "The conductivity would be 28% higher without four-phonon scattering, and unchanged in the relaxation-time approximation.", "Our own correction for the longest sound waves, which phono3py's mesh samples poorly, gives 19% of the conductivity.", "The grains' walls are taken to scatter every phonon. The conductivity in grains includes 0.14 W/(m K) of tunnelling, which was calculated again with the walls' scattering added to the modes' widths. The values by axis within one grain include tunnelling.", "Tunnelling isn't calculated again for the mean values without four-phonon scattering and with one isotope of each element, but is held at 0.14 W/(m K).", "By the fitted force constants, the lowest optical mode at Γ is 34 cm⁻¹, with 82% of its kinetic energy on Ag (64% on Ag2 and 17% on Ag1); and the lowest mode of the waves that double the cell, at q = (0, 0, 1/2), is 24 cm⁻¹, with 51% of its kinetic energy on Ag (33% on Ag2 and 19% on Ag1), 24% on In (12% on In2 and 11% on In1) and 22% on S. Under 40 cm⁻¹ the fit can be off by tens of cm⁻¹, and can hide a weak instability. A mode can be low because its atoms are heavy, so these shares needn't show which atom is held most loosely.", "At 300 K its phonons are strongly damped. Heat then also shifts their frequencies, which is left out, and can change the value by a third or more.", "A separate calculation of its harmonic spectrum, by frozen waves, found no imaginary mode at its own wavevectors."]}, "run_times": {"this_property": ["Drawing of randomly displaced supercells: 4 s on 4 vCPUs (AMD EPYC).", "r²SCAN single point, 146 runs: from 12 s (66 atoms, 6 k-points) to 50 s (110 atoms, 8 k-points) on 16 vCPUs (AMD EPYC), summing to 55 min.", "r²SCAN DFPT permittivity and Born charges with their ground state (22 atoms, 63 k-points, further k-points of its own for the field's response): 1.9 min on 16 vCPUs (AMD EPYC).", "phono3py and FourPhonon, phonon Boltzmann transport with three-phonon scattering and randomly sampled four-phonon processes, after a fit of force constants to given forces (22 atoms, 350 three-phonon q-points): 19 min on 16 vCPUs (AMD EPYC).", "Together these used 20 vCPU-hours."]}}